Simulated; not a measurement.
{"formula": "ScGeSbO6", "space_group": "P4_2nm", "property": "Bader charges", "method": {"name": "r²SCAN, with Bader's analysis of the density", "program": "our DFT code", "known_error": "In our tests on over 100 crystals, our DFT code's and VASP's mean charges of an element differed by 0.01 e in the median, and by about 0.3 e at most, in perchlorates, where our DFT code's match a calculation with all the electrons."}, "notes": ["A Bader charge is not an oxidation state: in a salt it's usually smaller, and in an alloy it also counts how the atoms share the space.", "Our own script averages the atoms' charges, and gives any maximum of the density on a bond between two like atoms of a non-metal or metalloid to those atoms.", "The values leave out spin–orbit coupling.", "The remaining notes are on the crystal's structure and ground state.", "The gap in r²SCAN is typically 20 to 30% too narrow, by our tests."], "values": {"mean_charges_e": {"Sc": 2.15, "Ge": 2.58, "Sb": 3.09, "O": -1.3}, "mean_basin_volumes_Å3": {"Sc": 8.1, "Ge": 6.2, "Sb": 9.0, "O": 12.5}}, "structure": {"cell": {"a": 4.631, "c": 9.16}, "sites": [["Sc", "2a", 0, 0, 0], ["Ge", "2a", 0, 0, 0.332], ["Sb", "2a", 0, 0, 0.6668], ["O", "4c", 0.184, 0.184, 0.4934], ["O", "4c", 0.1955, 0.1955, 0.1784], ["O", "4c", 0.2069, 0.2069, 0.8257]], "relaxed_in": "r²SCAN", "starting_structure": "a calculated one from the Alexandria database"}, "ground_state": {"method": "r²SCAN", "program": "our DFT code", "energy_above_hull_meV_per_atom": 48, "magnetic_order": "none"}, "notes_on_the_results": {"notes": ["The remaining notes are on the crystal's structure and ground state.", "The crystal lies 48 meV per atom above another structure of this formula, one from our own calculations in space group P321."]}, "run_times": {"this_property": ["Our DFT code, r²SCAN single point with Bader charges (18 atoms, 192 k-points): 28 s on 4 vCPUs (AMD EPYC)."]}}